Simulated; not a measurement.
{"formula": "Rb2ZnCoF6", "space_group": "Fm-3m", "property": "orbital make-up of the electronic states", "method": {"name": "r²SCAN+U (U = 2.3 eV on Co), with Löwdin's projections of the states", "program": "our DFT code", "known_error": "In our tests on eleven compounds of Cr to Ni, VASP's U, which acts on other orbitals than our DFT code's, gave the d states 1 to 9 points more of the valence edge, in one made the lowest empty state another band's, and moved the d states' centre up by up to 0.4 eV and the anion's p down by up to 0.6 in the five where those were compared, while another choice of orbitals often changes a share by 10 to 60% of itself."}, "notes": ["Our DFT code projects the states on free atoms' orbitals, made orthogonal by Löwdin's method, and our own script averages over energy, so counts and shares are approximate.", "A shell's centre is the mean energy of the middle 80% of its filled states, over all its element's atoms, and its marks are the means around their 10% and 90% points. Its count includes its share of the bonds, so a formally empty shell has one too.", "What a shell has below the lowest energy that is counted, as in the 2s bands of N, O and F, is left out, so its count can be short.", "In our tests against measurement (in arXiv:1505.05245 and arXiv:2007.11150), r²SCAN put the d states of Zn and Cd 1.6 to 3.2 eV too high.", "Energies are from the valence-band top, and states are counted down to −12 eV, or −17 for Rb 4p and Zn 3d. A shell may have gaps between its marks, so its centre is a mean and needn't be a level. Weight in a distant band can pull a mark far out, and the centre too.", "The U lowers the filled states of the shell that it acts on and raises the empty ones, so these figures depend on its size.", "The shares of the highest filled and the lowest empty state are means over any states that are degenerate with them. Those within 0.3 eV can differ, since a flatter band nearby can outweigh that state.", "The rest of the states lies in shells that aren't named, such as most elements' outer s, or in no orbital, as between the atoms. Most metals' empty p shells aren't projected on, so their neighbours' counts and shares take in part of that weight.", "These states are calculated without spin–orbit coupling, which would split Rb 4p.", "The remaining notes are on the crystal's structure and ground state.", "In our tests on five chlorides and bromides, the gap in r²SCAN with a U was up to 1.5 eV too narrow. We have tested no fluoride, whose gap may be several eV too narrow.", "r²SCAN+U can choose the wrong magnetic order, or give one to a crystal that really has none.", "With a U, an order of the d orbitals can distort a crystal far more than it really does."], "caution": "The crystal's structure or ground state is in some doubt; see the notes after the results.", "values": {"filled_shells": {"Rb 4p": {"electrons_per_atom": 6.0, "centre_eV": -8.42, "lower_mark_eV": -8.6, "upper_mark_eV": -7.6}, "Zn 3d": {"electrons_per_atom": 10.0, "centre_eV": -4.1, "lower_mark_eV": -5.5, "upper_mark_eV": -2.2}, "Co 3d": {"electrons_per_atom": 7.1, "centre_eV": -2.11, "lower_mark_eV": -5.0, "upper_mark_eV": -0.1}, "F 2p": {"electrons_per_atom": 5.8, "centre_eV": -3.26, "lower_mark_eV": -5.4, "upper_mark_eV": -2.0}}, "shares_within_0.3_eV_of_the_valence_band_top_percent": {"Co 3d": 84, "F 2p": 15, "the rest": 1}, "shares_within_0.3_eV_of_the_conduction_band_bottom_percent": {"Co 3d": 96, "F 2p": 3, "the rest": 1}, "shares_of_the_highest_filled_state_percent": {"Co 3d": 81, "F 2p": 18, "Zn 3d": 1}, "shares_of_the_lowest_empty_state_percent": {"Co 3d": 96, "F 2p": 3, "the rest": 1}}, "structure": {"cell": {"a": 8.232}, "sites": [["Rb", "8c", 0.25, 0.25, 0.25], ["Zn", "4a", 0, 0, 0], ["Co", "4b", 0.5, 0.5, 0.5], ["F", "24e", 0.2491, 0, 0]], "relaxed_in": "r²SCAN+U (U = 2.3 eV on Co)", "starting_structure": "a calculated one from the Alexandria database"}, "ground_state": {"method": "r²SCAN+U", "program": "our DFT code", "energy_above_hull_meV_per_atom": 2, "magnetic_order": "antiferromagnetic"}, "notes_on_the_results": {"notes": ["The highest energy at which Rb 4p holds most of the states is −8.13 eV, and the next band begins 1.75 eV above that.", "The remaining notes are on the crystal's structure and ground state.", "The crystal's relaxation began in space group I4/mmm with 10 atoms in the primitive cell, and ended within 0.03 Å of the higher symmetry of space group Fm-3m.", "The electrons with a U may settle in several states, and this is the lowest that a search found in this cell."]}, "run_times": {"this_property": ["Our DFT code, r²SCAN+U single point with density of states (20 atoms, 75 k-points, 700-point k-mesh for the density of states, spin-polarised): 2.3 min on 16 vCPUs (Intel Xeon)."]}}